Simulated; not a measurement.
{"formula": "LiAcPd2Ge2", "space_group": "P-3m1", "property": "electric field gradients and quadrupole couplings", "method": {"name": "r²SCAN", "program": "our DFT code", "known_error": "In our tests on 74 crystals, 83 quadrupole couplings of various elements lay typically 10% from the measured ones, and within 25% four times in five, though small ones can be far off."}, "notes": ["The gradients are for atoms at rest. Vzz is the tensor's principal value of largest size. A coupling is the size of eQVzz/h, for the isotope's tabulated quadrupole moment Q (Stone, IAEA, INDC(NDS)-0833, 2021).", "The gradient at Pd is what is left of large parts that cancel. In our repeats of gradients over 0.3 × 10²¹ V/m² that passed our other checks, our DFT code's and VASP's sizes differed by over a quarter at 3 of 36 sites of Pd and 12 of 55 of Pt.", "We haven't compared a gradient at Ac with measurement, so the known error doesn't cover it.", "The values leave out spin–orbit coupling."], "caution": "Some of these results are doubtful; see the notes after them.", "values": {"sites": {"Li": {"Vzz_1e21_V_per_m2": 0.14, "asymmetry": 0.0, "Vzz_axis": "along c", "isotope": "7Li", "quadrupole_coupling_size_MHz": 0.134, "highest_NQR_line_MHz": 0.067}, "Ac": {"Vzz_1e21_V_per_m2": -0.45, "asymmetry": 0.0}, "Pd": {"Vzz_1e21_V_per_m2": 1.87, "asymmetry": 0.0, "isotope": "105Pd", "quadrupole_coupling_size_MHz": 29.9, "highest_NQR_line_MHz": 8.96}, "Ge": {"Vzz_1e21_V_per_m2": -4.05, "asymmetry": 0.0, "isotope": "73Ge", "quadrupole_coupling_size_MHz": 19.2, "highest_NQR_line_MHz": 3.2}}}, "structure": {"cell": {"a": 4.339, "c": 7.228}, "sites": [["Li", "1a", 0, 0, 0], ["Ac", "1b", 0, 0, 0.5], ["Pd", "2d", "1/3", "2/3", 0.1351], ["Ge", "2d", "1/3", "2/3", 0.7898]], "relaxed_in": "r²SCAN", "starting_structure": "a calculated one from the Alexandria database"}, "ground_state": {"method": "r²SCAN", "program": "our DFT code", "energy_above_hull_meV_per_atom": 0, "magnetic_order": "none"}, "notes_on_the_results": {"notes": ["At Ac, Pd and Ge, a coarser mesh of k-points may change the gradient by up to a quarter, or by 0.04 × 10²¹ V/m² where it is small."]}, "run_times": {"this_property": ["Our DFT code, r²SCAN single point with electric field gradients (6 atoms, 3,600 k-points): 39 s on 16 vCPUs (Intel Xeon).", "Our DFT code, r²SCAN single point with electric field gradients (6 atoms, 1,944 k-points): 56 s on 4 vCPUs (Intel Xeon).", "Together these used 14 vCPU-minutes."]}}